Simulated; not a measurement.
{"material": "amorphous Sn₅₈In₂₄Ga₁₈ oxide", "nominal_atomic_percent": {"Ga": 6.45, "In": 8.6, "O": 64.16, "Sn": 20.79}, "how_its_cells_were_made": "The learned potential PET-MAD-S 1.6 cooled 6 melts of about 101 atoms (starting temperature 3400 to 4200 K) at 74 to 93 K/ps, with its pressure corrected to DFT's, to 45% of their starting temperature, and then to 300 K in a few ps. VASP, in r²SCAN+rVV10 without spin, then relaxed each glass's atoms and volume at 0 K. Springs kept the hot anions from pairing. So fast a quench leaves more disorder than a real glass has, and the composition may really crystallise or unmix.", "cell": "Number 1 of 6. One cell's values scatter about the glass's.", "atoms_in_the_cell": {"Ga": 7, "In": 9, "O": 66, "Sn": 21}, "structure": {"method": "A learned potential's quench, last relaxed in r²SCAN+rVV10 by our DFT code.", "cubic_cell_side_angstrom": 10.93, "positions_angstrom": {"Ga": [[9.48, 9.47, 0.88], [6.92, 7.45, 6.66], [4.8, 2.58, 0.51], [7.39, 4.35, 5.94], [3.36, 5.29, 10.01], [9.96, 6.69, 5.75], [10.37, 1.04, 9.47]], "In": [[2.09, 2.09, 0.51], [8.77, 6.17, 3.15], [4.45, 7.77, 8.15], [9.94, 1.68, 5.67], [3.53, 8.3, 5.06], [1.41, 6.58, 7.69], [0.8, 8.55, 3.13], [6.99, 9.27, 9.82], [7.44, 2.7, 3.38]], "O": [[7.25, 3.26, 7.59], [8.6, 5.43, 8.63], [8.35, 10.31, 8.53], [1.02, 2.01, 9.53], [0.2, 2.83, 1.09], [5.35, 8.32, 6.21], [2.32, 8.64, 7.07], [10.35, 10.38, 5.66], [5.73, 2.89, 9.71], [9.71, 5.66, 1.12], [7.4, 4.67, 2.78], [0.03, 2.14, 3.94], [5.59, 4.01, 5.26], [9.89, 7.82, 4.12], [4.49, 10.4, 2.01], [3.85, 0.99, 10.58], [6.43, 2.47, 1.33], [3.01, 4.3, 5.32], [1.98, 4.17, 2.96], [1.89, 9.69, 10.31], [2.11, 7.0, 3.8], [2.83, 0.92, 7.83], [3.34, 3.63, 10.83], [8.72, 1.63, 2.18], [10.48, 4.99, 3.58], [4.71, 7.68, 3.21], [5.99, 0.77, 7.2], [8.23, 8.71, 6.18], [0.13, 6.81, 9.62], [3.76, 2.17, 2.08], [2.8, 7.1, 9.48], [0.47, 5.6, 6.02], [4.62, 4.89, 2.78], [2.89, 1.83, 4.58], [9.63, 1.49, 7.68], [7.22, 7.27, 2.09], [4.34, 10.35, 4.82], [4.46, 6.12, 0.58], [5.72, 1.73, 3.98], [6.93, 9.67, 3.81], [5.46, 8.73, 0.26], [10.51, 7.71, 7.18], [9.96, 10.16, 2.8], [8.53, 3.22, 5.08], [6.55, 7.75, 8.52], [2.08, 9.73, 4.12], [1.76, 5.88, 0.9], [0.18, 10.4, 8.53], [2.75, 8.3, 1.31], [7.2, 5.4, 10.8], [10.13, 0.22, 0.29], [2.01, 4.72, 8.61], [10.88, 8.28, 1.26], [6.41, 5.62, 6.99], [4.79, 5.4, 8.8], [8.76, 8.28, 10.5], [3.95, 3.02, 7.64], [1.62, 0.49, 1.87], [6.45, 0.47, 9.8], [8.26, 6.07, 5.36], [8.69, 1.99, 9.95], [8.03, 0.5, 5.27], [7.64, 10.12, 1.05], [3.44, 6.52, 6.69], [4.17, 9.79, 9.0], [0.71, 2.86, 6.39]], "Sn": [[6.15, 5.59, 1.55], [10.65, 1.15, 2.23], [8.85, 9.68, 4.45], [4.41, 4.79, 6.72], [9.17, 6.35, 10.25], [2.16, 10.09, 8.34], [3.76, 9.82, 0.19], [1.38, 7.71, 10.86], [0.4, 4.67, 1.8], [4.7, 1.34, 8.69], [5.98, 8.91, 2.23], [7.71, 1.38, 8.22], [1.05, 4.06, 4.77], [3.3, 6.45, 2.29], [1.93, 2.84, 7.93], [6.71, 4.67, 8.97], [9.74, 9.52, 7.37], [4.11, 3.24, 3.88], [3.14, 0.33, 3.35], [6.06, 0.19, 5.2], [7.67, 1.16, 0.51]]}}, "density": {"method": "The volume that VASP's r²SCAN+rVV10 gave after the learned potential's quench.", "known_error": "It was 4% from the measured density (root mean square) in 45 oxide glasses and dense films.", "g_per_cm3": 6.45}, "thermal_conductivity": {"method": "Calculated by the harmonic theory of Allen and Feldman, in r²SCAN+rVV10 without spin, by our plane-wave PAW DFT code. That relaxed the cell's atoms again at its volume, to 0.003 eV/Å, and found its force constants by perturbation theory, at 500 eV and Γ. They were interpolated to 4×4×4 wavevectors, with the long-ranged forces of the Born charges. A mode's diffusivity sums its couplings to the others by the heat flux, and we gave that sum's delta function a Gaussian's standard deviation of 1 meV, which is four spacings of the lower half of the modes. The modes have Bose–Einstein statistics, and the structure is frozen at every temperature. Anharmonicity, the long free paths of sound waves, any electrons' heat and a film's interfaces are left out.", "known_error": "It usually reads low, and it failed its check on films. For about 55 bulk oxide glasses at room temperature, it gave a median 0.8 of the measured value, and 0.65 to 1.1 for eight in ten. About a quarter of those were measured as diffusivities, which we multiplied by our own heat capacities. For 19 oxide and nitride films the median was 0.8 too, but that range was 0.5 to 1.6, and it predicted the changes between one laboratory's films no better than assuming none. In–Zn and In–Ga–Zn oxides read 0.45 to 0.75, and no oxide of Hf or Zr could be checked. Other temperatures are nearly unchecked, and the cold values can be much lower still, as Si₃N₄'s was at 100 K.", "at_300_k_w_per_m_k": 0.825, "along_x_y_and_z_at_300_k_w_per_m_k": [0.872, 0.794, 0.807], "by_temperature_w_per_m_k": {"100 K": 0.45, "150 K": 0.599, "200 K": 0.702, "250 K": 0.774, "300 K": 0.825, "400 K": 0.886, "500 K": 0.92, "600 K": 0.94}}, "dielectric_response": {"method": "Perturbation theory in r²SCAN+rVV10 by our DFT code, on a shifted 2×2×2 mesh, with the ions' part from the harmonic modes at Γ. One soft mode can dominate that part in a cell.", "known_error": "These weren't themselves checked against measurements. In 356 oxide cells both constants were a median 2% above those of a method in VASP, whose static constant erred by about 25% against measured oxides. That one was 1.6 to 1.8 times too high for five of nine films with much La or Zr, and only 0.4 to 0.6 of the four highest measured constants, those of Nb₂O₅, SrTa₂O₆, LaLuO₃ and a bismuth borate.", "electronic_dielectric_constant": 4.23, "static_dielectric_constant": 15.1, "mean_born_charges_e": {"Ga": 3.12, "In": 3.4, "O": -2.08, "Sn": 4.03}}, "run_times": ["r²SCAN+rVV10 relaxation, perturbation theory with a field and Allen–Feldman sums in our DFT code (103 atoms): 712 s on 16 vCPUs (AMD EPYC)."]}